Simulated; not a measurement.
{"formula": "C5H13NO", "space_group": "P2_1/c", "property": "refractive index and optical absorption", "method": {"name": "r²SCAN+rVV10 by independent particles, moved to HSE06's gap, without excitons, local fields, phonons or spin–orbit coupling", "program": "dft", "known_error": "In our tests on three crystals of molecules or rare-gas atoms the refractive index was 6 to 9% too high, partly because their relaxed cells are denser than the measured ones."}, "notes": ["The onsets rest on HSE06's gap, which is too narrow in such crystals, and leave out excitons, which lower a real edge and so take back much of that error, or reverse it. In our two tests, that gap lay 0.3 and 0.4 eV above the measured edge of absorption.", "Coordinates of k are in the reciprocal axes of the conventional cell.", "The remaining notes are on the crystal's structure and ground state.", "In a crystal of molecules, the gap in r²SCAN+rVV10 was typically 35 to 45% narrower than by G₀W₀ in our tests."], "caution": "The crystal's structure or ground state is in some doubt; see the notes after the results.", "structure": {"cell": {"a": 12.537, "b": 4.41, "c": 10.895, "beta": 100.79}, "sites": [["C", "4e", 0.0974, 0.1138, 0.4108], ["C", "4e", 0.1384, 0.1296, 0.2847], ["C", "4e", 0.1939, 0.5023, 0.0076], ["C", "4e", 0.2579, 0.0317, 0.3142], ["C", "4e", 0.266, 0.6682, 0.9302], ["H", "4e", 0.029, 0.5425, 0.9029], ["H", "4e", 0.0684, 0.1666, 0.9377], ["H", "4e", 0.0913, 0.5255, 0.7171], ["H", "4e", 0.1284, 0.1449, 0.7429], ["H", "4e", 0.1693, 0.6479, 0.0785], ["H", "4e", 0.2405, 0.1863, 0.5567], ["H", "4e", 0.2291, 0.6122, 0.4015], ["H", "4e", 0.2847, 0.5859, 0.7371], ["H", "4e", 0.312, 0.2274, 0.3375], ["H", "4e", 0.3845, 0.6047, 0.5546], ["H", "4e", 0.4078, 0.5349, 0.0409], ["H", "4e", 0.4613, 0.7139, 0.3828], ["H", "4e", 0.495, 0.1319, 0.7304], ["O", "4e", 0.4854, 0.1896, 0.1749], ["N", "4e", 0.3783, 0.723, 0.9914]], "relaxed_in": "r²SCAN+rVV10", "starting_structure": "a measured one from the Crystallography Open Database"}, "values": {"refractive_index_at_long_wavelengths": 1.56, "electronic_permittivity": 2.45, "refractive_index_at_589_nm": 1.58, "refractive_index_at_589_nm_by_polarisation": {"along b": 1.57, "at 41° from a": 1.57, "at 31° from c": 1.59}, "birefringence_at_long_wavelengths": 0.017, "birefringence_at_589_nm": 0.018, "abbe_number": 71, "onset_of_direct_absorption_at_1_per_μm_eV": 6.63, "onset_above_band_gap_eV": 0.07, "onset_of_direct_absorption_at_10_per_μm_eV": 8.57, "direct_absorption_at_589_nm_per_μm": 0, "efficiency_of_an_ideal_solar_cell_0.5_μm_thick_by_direct_absorption_percent": 0.0}, "ground_state": {"method": "r²SCAN+rVV10", "program": "dft", "energy_above_hull_meV_per_atom": 62, "magnetic_order": "none"}, "notes_on_the_results": {"notes": ["Every transition is moved up by 1.14 eV, which makes the least direct gap 6.57 eV, as in HSE06. That is also its band gap, to within 0.02 eV.", "The transition across r²SCAN+rVV10's least direct gap, at the zone-boundary point k = (0.5, 0, 0), is forbidden or nearly so: its Kane energy 2|p|²/m is under 0.01 eV. The first transition at that point whose mean Kane energy is 1 eV or more lies 2.36 eV higher.", "Some polarisation reaches 1 per μm at 6.58 eV, and at 6.90 eV all of them do, a spread of 0.32 eV. The first polarisation lies at 9° from c and the last along b, 90° apart.", "The remaining notes are on the crystal's structure and ground state.", "Its volume ends 10% smaller and its cell's b ends 6% shorter than in the measured structure from which it began. The calculation leaves out thermal and zero-point expansion.", "Learned potentials relaxed some other structures of this formula and put them higher, and DFT didn't calculate them, so one may still be lower."]}, "run_times": {"this_property": ["HSE06 single point with band energies (80 atoms, 15 k-points, bands at 7 k-points): 58 s on 16 vCPUs (Intel Xeon).", "r²SCAN+rVV10 single point with independent-particle optics (80 atoms, 36 k-points, 252 bands, k·p interpolation between the k-points): 95 s on 16 vCPUs (Intel Xeon).", "r²SCAN+rVV10 single point with independent-particle optics (80 atoms, 36 k-points, 1 k-point for the optics, 117 empty bands): 52 s on 16 vCPUs (Intel Xeon).", "Together these used 55 vCPU-minutes."]}}